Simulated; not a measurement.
{"formula": "MgRhIr2", "space_group": "Imm2", "property": "electric field gradients and quadrupole couplings", "method": {"name": "r²SCAN", "program": "dft", "known_error": "These runs use's own PAW data, which differ from the ground state's."}, "notes": ["The gradients are for atoms at rest. Vzz is the tensor's principal value of largest size. A coupling is the size of eQVzz/h, for the isotope's tabulated quadrupole moment Q (Stone, IAEA, INDC(NDS)-0833, 2021).", "Spin–orbit coupling is left out, which can move the gradients at and beside Ir. In our tests it moved some heavy elements' by next to nothing, and Bi's in Bi₂Se₃ by over half."], "caution": "Some of these results are doubtful; see the notes after them.", "values": {"sites": {"Mg": {"Vzz_1e21_V_per_m2": 1.7, "asymmetry": 0.73, "isotope": "25Mg", "quadrupole_coupling_size_MHz": 8.17, "highest_NQR_line_MHz": 2.26}, "Rh": {"Vzz_1e21_V_per_m2": 2.74, "asymmetry": 0.96}, "Ir": {"Vzz_1e21_V_per_m2": 7.19, "asymmetry": 0.82, "Vzz_axis": "along b", "isotope": "191Ir", "quadrupole_coupling_size_MHz": 142, "highest_NQR_line_MHz": 78.4}}}, "structure": {"cell": {"a": 2.747, "b": 8.792, "c": 4.731}, "sites": [["Mg", "2a", 0, 0, 0], ["Rh", "2b", 0, 0.5, 0.0148], ["Ir", "4d", 0, 0.2453, 0.3312]], "relaxed_in": "r²SCAN", "starting_structure": "a calculated one, made by putting other elements into a structure from the Materials Project or the Crystallography Open Database and relaxing it with the learned potential PET-OMat"}, "ground_state": {"method": "r²SCAN", "program": "dft", "energy_above_hull_meV_per_atom": 0, "magnetic_order": "none"}, "notes_on_the_results": {"notes": ["By Löwdin's projections in the DFT code, Ir's d orbitals hold 8.05 electrons, and dxy + dx²−y² − (dxz + dyz)/2 − dz² is −0.24, with z along the axis of Vzz. These counts move charge from anions to cations, so they compare only between sites with like neighbours, and to about 0.03 electron. A positive imbalance makes Vzz more positive, but uneven p orbitals, which aren't counted, often outweigh it.", "The gradient at Ir is less sure than the known error says.", "At Mg and Rh, a coarser mesh of k-points may change the gradient by up to a quarter, or by 0.04 × 10²¹ V/m² where it is small.", "Where the asymmetry is near 1, Vzz's sign and axis say little."]}, "run_times": {"this_property": ["r²SCAN single point with electric field gradients (4 atoms, 18,432 k-points): 3.8 min on 4 vCPUs (Intel Xeon).", "r²SCAN single point with electric field gradients on a coarser k-mesh as a check (4 atoms, 7,680 k-points): 58 s on 4 vCPUs (Intel Xeon).", "r²SCAN single point (4 atoms, 3,645 k-points): 41 s on 4 vCPUs (AMD EPYC).", "Together these used 22 vCPU-minutes."]}}